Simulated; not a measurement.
{"formula": "Ba3CuIn2", "space_group": "C2/c", "property": "electric field gradients and quadrupole couplings", "method": {"name": "r²SCAN", "program": "dft", "known_error": "In our tests on 74 crystals, 83 quadrupole couplings of various elements lay typically 10% from the measured ones, and within 25% four times in five, though small ones can be far off."}, "notes": ["The gradients are for atoms at rest. Vzz is the tensor's principal value of largest size. A coupling is the size of eQVzz/h, for the isotope's tabulated quadrupole moment Q (Stone, IAEA, INDC(NDS)-0833, 2021). A site's number counts its element's sites in the structure's order.", "Spin–orbit coupling is left out, which can move the gradients at and beside In. In our tests it moved some heavy elements' by next to nothing, and Bi's in Bi₂Se₃ by over half."], "caution": "Some of these results are doubtful; see the notes after them.", "structure": {"cell": {"a": 11.201, "b": 11.572, "c": 7.345, "beta": 104.76}, "sites": [["Ba", "4e", 0, 0.0938, 0.25], ["Ba", "8f", 0.1594, 0.3915, 0.07], ["Cu", "4e", 0, 0.797, 0.25], ["In", "8f", 0.1622, 0.2996, 0.5912]], "relaxed_in": "r²SCAN", "starting_structure": "a calculated one from the Alexandria database"}, "values": {"sites": {"Ba1": {"Vzz_1e21_V_per_m2": 4.1, "asymmetry": 0.96, "isotope": "137Ba", "quadrupole_coupling_size_MHz": 23.4, "highest_NQR_line_MHz": 13.4}, "Ba2": {"Vzz_1e21_V_per_m2": -6.21, "asymmetry": 0.16, "isotope": "137Ba", "quadrupole_coupling_size_MHz": 35.4, "highest_NQR_line_MHz": 17.8}, "Cu": {"Vzz_1e21_V_per_m2": -5.84, "asymmetry": 0.23, "Vzz_axis": "at 25° to its shortest bond (to In)", "isotope": "63Cu", "quadrupole_coupling_size_MHz": 31.1, "highest_NQR_line_MHz": 15.7}, "In": {"Vzz_1e21_V_per_m2": -6.69, "asymmetry": 0.96, "isotope": "115In", "quadrupole_coupling_size_MHz": 125, "highest_NQR_line_MHz": 19.2}}}, "ground_state": {"method": "r²SCAN", "program": "dft", "energy_above_hull_meV_per_atom": 70, "magnetic_order": "none"}, "notes_on_the_results": {"notes": ["By Löwdin's projections, Cu's d orbitals hold 9.78 electrons, and dxy + dx²−y² − (dxz + dyz)/2 − dz² is +0.04, with z along the axis of Vzz. These counts move charge from anions to cations, so they compare only between sites with like neighbours, and to about 0.03 electron. A positive imbalance makes Vzz more positive, but uneven p orbitals, which aren't counted, often outweigh it.", "At Ba1, Ba2 and In, a coarser mesh of k-points may change the gradient by up to a quarter, or by 0.04 × 10²¹ V/m² where it is small.", "Where the asymmetry is near 1, Vzz's sign and axis say little."]}, "run_times": {"this_property": ["r²SCAN single point with electric field gradients, 2 runs (12 atoms): 18 s (216 k-points) and 29 s (420 k-points) on 16 vCPUs (AMD EPYC).", "r²SCAN single point (12 atoms, 216 k-points): 26 s on 16 vCPUs (AMD EPYC).", "Together these used 19 vCPU-minutes."]}}